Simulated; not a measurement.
{"formula": "Ba2ZnMoO6", "space_group": "Fm-3m", "property": "Seebeck coefficient against doping and temperature", "of": {"carriers": "holes"}, "method": {"name": "Boltzmann equation at a constant relaxation time, on HSE06's bands with spin–orbit coupling, as our own script fitted them to its levels and r²SCAN's", "program": "The DFT code and BoltzTraP2 26.3.1"}, "notes": ["BoltzTraP2 interpolated the bands from 188 k-points that symmetry leaves distinct, and misses further points near the edges by about 3 meV.", "Each mass is that of one parabolic band with as many holes and the same conductivity or Seebeck coefficient.", "While one sign of carrier conducts, the coefficient depends on how the relaxation time changes with energy, and not on its length. The second set of values has scattering in proportion to the density of states, which in doped crystals missed measurements by more, nearly always falling short, and sometimes had the wrong sign.", "Doping only moves the Fermi level in the static crystal's bands, which is crude at 10²¹ per cm³. Phonon drag and polarons are left out, and whether the crystal can be so doped or so heated isn't calculated.", "The remaining notes are on the crystal's structure and ground state.", "The gap in r²SCAN is typically 20 to 30% too narrow, by our tests."], "caution": "Some of these results are doubtful; see the notes after them.", "values": {"net_doping_per_cm3": [1e+18, 1e+19, 1e+20, 1e+21], "seebeck_coefficient_microvolt_per_K": {"300 K": [789, 591, 393, 199], "600 K": [856, 658, 460, 263], "900 K": [890, 692, 493, 295]}, "seebeck_coefficient_with_scattering_by_density_of_states_microvolt_per_K": {"300 K": [742, 544, 348, 169], "600 K": [839, 640, 442, 249], "900 K": [880, 681, 483, 286]}, "conductivity_over_relaxation_time_1e18_per_ohm_m_s": {"300 K": [0.02, 0.2, 2.0, 19], "600 K": [0.016, 0.16, 1.6, 15], "900 K": [0.014, 0.14, 1.4, 14]}, "fermi_level_below_the_valence_band_top_eV": {"300 K": [-0.17, -0.11, -0.05, 0.01], "600 K": [-0.41, -0.29, -0.17, -0.04], "900 K": [-0.65, -0.47, -0.29, -0.11]}, "conductivity_mass_in_electron_masses": {"300 K": [1.4, 1.4, 1.4, 1.5], "600 K": [1.8, 1.8, 1.8, 1.8], "900 K": [2.0, 2.0, 2.0, 2.1]}, "seebeck_mass_in_electron_masses": {"300 K": [9.9, 9.9, 9.8, 9.5], "600 K": [8.3, 8.3, 8.3, 8.1], "900 K": [7.2, 7.2, 7.2, 7.0]}, "highest_power_factor_over_relaxation_time_1e10_W_per_m_K2_s": {"300 K": 74, "600 K": 110, "900 K": 120}, "doping_at_that_power_factor_per_cm3": {"300 K": 1e+21, "600 K": 1e+21, "900 K": 1e+21}, "seebeck_coefficient_at_that_power_factor_microvolt_per_K": {"300 K": 199, "600 K": 263, "900 K": 295}, "gap_of_these_bands_eV": 3.61}, "structure": {"cell": {"a": 8.111}, "sites": [["Ba", "8c", 0.25, 0.25, 0.25], ["Zn", "4a", 0, 0, 0], ["Mo", "4b", 0.5, 0.5, 0.5], ["O", "24e", 0.2626, 0, 0]], "relaxed_in": "r²SCAN", "starting_structure": "a calculated one from the Materials Cloud three-dimensional crystals database, as copied in the data set Massive Atomic Diversity"}, "ground_state": {"method": "r²SCAN", "program": "dft", "energy_above_hull_meV_per_atom": 0, "magnetic_order": "none"}, "notes_on_the_results": {"notes": ["The bands are r²SCAN's, corrected by a fit to HSE06's own levels at 52 k-points. Near the edges the fit misses a point that is left out of it by about 3 meV, on average.", "The bands have a gap of 3.61 eV, against a gap of 2.56 eV in r²SCAN with spin–orbit coupling.", "Within 0.3 eV of their top, the valence bands have maxima at a point near k = (0.21, 0, 0) (6 valleys), at L (4 valleys, 0.01 eV lower), at Γ (one valley, 0.01 eV lower), at Γ (one valley, 0.03 eV lower) and further off at other points. Here k is in the reciprocal axes of the conventional cell. Valleys with a barrier of under 15 meV between them count as one.", "The highest power factor is sought among the dopings of 10¹⁷ to 10²¹ per cm³ that give the coefficient the carriers' own sign, and leave the Fermi level within 0.5 eV of the gap. At 300, 600 and 900 K it is still rising at one of those limits."], "on_the_method": {"known_error": "In our only tests with gaps over 1 eV in r²SCAN, on three oxides and TiCoSb, whose gaps reach 2.2 eV, it fell short of all 14 measured coefficients, typically by a third."}}, "run_times": {"this_property": ["r²SCAN+SOC single point with band energies, 3 runs (10 atoms, 4×4×4 k-mesh): from 12 s (bands at 4 k-points) to 19 s (bands at 20 k-points) on 4 vCPUs (AMD EPYC), summing to 48 s.", "r²SCAN+SOC single point with band energies, 3 runs (10 atoms, 4×4×4 k-mesh): from 9 s (bands at 34 k-points) to 18 s (bands at 59 k-points) on 16 vCPUs, summing to 44 s.", "Gaussian-process model of a hybrid's correction to the bands, 3 runs: 1 to 3 s each on 4 vCPUs (Intel Xeon), summing to 6 s.", "HSE06+SOC single point with band energies, 2 runs (10 atoms, 3×3×3 k-mesh, light settings): 47 s (bands at 20 k-points) and 79 s (bands at 28 k-points) on 16 vCPUs (AMD EPYC).", "BoltzTraP2, band interpolation and Boltzmann transport (10 atoms, 12 bands, 188 irreducible k-points): 8 s on 4 vCPUs (Intel Xeon).", "BoltzTraP2, band interpolation and search for valleys (10 atoms, 12 bands, 188 irreducible k-points): 3 s on 4 vCPUs (Intel Xeon).", "Together these used 50 vCPU-minutes."]}}